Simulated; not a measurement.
{"formula": "Zr6VZn5", "space_group": "Cmmm", "property": "Bader charges", "method": {"name": "r²SCAN, with Bader's analysis of the density", "program": "our DFT code", "known_error": "In our tests on over 100 crystals, our DFT code's and VASP's mean charges of an element differed by 0.01 e in the median, and by about 0.3 e at most, in perchlorates, where our DFT code's match a calculation with all the electrons."}, "notes": ["Sites are numbered by element in the order of the structure's list, and are given only where an element's atoms differ by 0.05 e or more.", "A Bader charge is not an oxidation state: in a salt it's usually smaller, and in an alloy it also counts how the atoms share the space.", "Our own script averages the atoms' charges, and gives any maximum of the density on a bond between two like atoms of a non-metal or metalloid to those atoms.", "Electrons between the atoms, as in an electride, count as an atom's unless the density has a maximum there.", "The remaining notes are on the crystal's structure and ground state.", "r²SCAN can give a metal moments that are too large, or that the real one lacks, and can choose the wrong order."], "caution": "The crystal's structure or ground state is in some doubt; see the notes after the results.", "values": {"mean_charges_e": {"Zr": 1.03, "V": -0.5, "Zn": -1.14}, "charges_of_unlike_sites_e": {"Zn1": -1.1, "Zn2": -1.17, "Zn3": -1.13}, "mean_basin_volumes_Å3": {"Zr": 17.2, "V": 18.9, "Zn": 20.2}}, "structure": {"cell": {"a": 4.724, "b": 14.16, "c": 6.655}, "sites": [["Zr", "4k", 0, 0, 0.2522], ["Zr", "8n", 0, 0.3322, 0.2487], ["V", "2b", 0.5, 0, 0], ["Zn", "2c", 0.5, 0, 0.5], ["Zn", "4i", 0, 0.1614, 0], ["Zn", "4j", 0, 0.1671, 0.5]], "relaxed_in": "r²SCAN", "starting_structure": "a calculated one from the Alexandria database"}, "ground_state": {"method": "r²SCAN", "program": "our DFT code", "energy_above_hull_meV_per_atom": 9, "magnetic_order": "antiferromagnetic", "kind_of_order_is_decided_in_this_method": false}, "notes_on_the_results": {"notes": ["The remaining notes are on the crystal's structure and ground state.", "The magnetic order is undecided, since the lowest states are too close to rank with confidence."]}, "run_times": {"this_property": ["Our DFT code, r²SCAN single point with Bader charges (24 atoms, 192 k-points, spin-polarised): 1.7 min on 16 vCPUs (AMD EPYC)."]}}